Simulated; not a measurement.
{"formula": "SrMnBr4", "space_group": "Cccm", "property": "effective masses", "method": {"name": "r²SCAN+U+rVV10 without spin–orbit coupling or phonons, as the bare bands' conductivity masses, averaged over each edge's carriers at 300 K", "program": "The DFT code and BoltzTraP2 26.3.1", "known_error": "We have no test on magnets, whose masses depend strongly on the functional and the U."}, "notes": ["A carrier's mass is the harmonic mean over directions.", "The distance to the next band is the least at one k-point, among the states within 0.1 eV of the edge.", "The moments are held in their order, which a real crystal may have lost at 300 K. Another order, even of nearly the same energy, can halve or double a heavy mass.", "Values are capped at 50 mₑ. A heavier mass is only rough, and the interpolation's noise can make it far too light.", "These masses can depend strongly on the U, and with the same U two codes differed by a quarter in one of our tests. Real carriers in such a crystal may hop as small polarons, which are left out.", "The remaining notes are on the crystal's structure and ground state.", "In our tests on five chlorides and bromides, the gap in r²SCAN with a U was up to 1.5 eV too narrow.", "r²SCAN+U+rVV10 can choose the wrong magnetic order, or give one to a crystal that really has none."], "caution": "The crystal's structure or ground state is in some doubt; see the notes after the results.", "structure": {"cell": {"a": 8.916, "b": 11.74, "c": 7.951}, "sites": [["Sr", "4e", 0.25, 0.25, 0], ["Mn", "4a", 0, 0, 0.25], ["Br", "8h", 0, 0.23, 0.25], ["Br", "8l", 0.2109, -0.0064, 0]], "relaxed_in": "r²SCAN+U+rVV10 (U = 1.7 eV on Mn)", "starting_structure": "a calculated one from the Alexandria database"}, "values": {"electron_mass_mₑ": 1.9, "electron_masses_by_direction_mₑ": {"along c": 0.66, "along a": 18, "along b": "over 50"}, "electron_density_of_states_mass_mₑ": 3.3, "effective_density_of_conduction_states_at_300_K_per_cm3": 1.5e+20, "distance_to_the_next_conduction_band_of_its_spin_eV": 0.13, "hole_mass_mₑ": 1.6, "hole_masses_by_direction_mₑ": {"along c": 0.55, "along a": "over 50", "along b": "over 50"}, "hole_density_of_states_mass_mₑ": 5.4, "effective_density_of_valence_states_at_300_K_per_cm3": 3.2e+20, "distance_to_the_next_valence_band_of_its_spin_eV": 0.04}, "ground_state": {"method": "r²SCAN+U+rVV10", "program": "dft", "energy_above_hull_meV_per_atom": 71, "magnetic_order": "antiferromagnetic", "kind_of_order_is_decided_in_this_method": false}, "notes_on_the_results": {"notes": ["Electrons: 0.66 mₑ along c, 17.6 along a and 270 along b, with a harmonic mean of 1.91. Their density-of-states mass, with all bands and valleys, is 3.31 mₑ. At the edge's own wavevector, the next band of its spin lies 0.20 eV higher. Among the states within 0.1 eV of the edge, that vertical distance falls to about 0.13 eV.", "Holes: 0.55 mₑ along c, over 480 along a and over 480 along b, with a harmonic mean of 1.64. Their density-of-states mass, with all bands and valleys, is 5.42 mₑ. At the edge's own wavevector, the next band of its spin lies 0.16 eV lower. Among the states within 0.1 eV of the edge, that vertical distance falls to about 0.04 eV.", "The magnetic cell is twice as large as the crystal's primitive cell. That folds the bands, so the next band can be the same one, brought from another wavevector.", "The remaining notes are on the crystal's structure and ground state.", "The magnetic order is undecided, since the lowest states are too close to rank with confidence.", "The gap depends on the order: in r²SCAN+U+rVV10 and on the same k-points, another state, with a net moment of 5.0 μB per formula unit, has a gap that is 0.08 eV narrower."]}, "run_times": {"this_property": ["r²SCAN+U+rVV10 single point with band energies, 7 runs (24 atoms, 64 k-points, spin-polarised): from 16 s (bands at 20 k-points) to 3.3 min (bands at 320 k-points) on 16 vCPUs, summing to 8.4 min.", "BoltzTraP2, band interpolation and Boltzmann transport (24 atoms, 26 bands, 389 irreducible k-points): 12 s on 4 vCPUs (Intel Xeon).", "Together these used 2.3 vCPU-hours."]}}